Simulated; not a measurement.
{"formula": "Ba3Cu2Ge4", "space_group": "C2/m", "property": "Bader charges", "method": {"name": "r²SCAN, with Bader's analysis of the density", "program": "our DFT code", "known_error": "In our tests on over 100 crystals, our DFT code's and VASP's mean charges of an element differed by 0.01 e in the median, and by about 0.3 e at most, in perchlorates, where our DFT code's match a calculation with all the electrons."}, "notes": ["Sites are numbered by element in the order of the structure's list, and are given only where an element's atoms differ by 0.05 e or more.", "A Bader charge is not an oxidation state: in a salt it's usually smaller, and in an alloy it also counts how the atoms share the space.", "Our own script averages the atoms' charges, and gives any maximum of the density on a bond between two like atoms of a non-metal or metalloid to those atoms.", "Electrons between the atoms, as in an electride, count as an atom's unless the density has a maximum there."], "structure": {"cell": {"a": 12.491, "b": 4.272, "c": 8.974, "beta": 93}, "sites": [["Ba", "2a", 0, 0, 0], ["Ba", "4i", 0.3352, 0, 0.3358], ["Cu", "4i", 0.3914, 0, 0.7183], ["Ge", "4i", 0.0555, 0, 0.3861], ["Ge", "4i", 0.2818, 0, 0.9343]], "relaxed_in": "r²SCAN", "starting_structure": "a calculated one from the Alexandria database"}, "values": {"mean_charges_e": {"Ba": 1.25, "Cu": -0.34, "Ge": -0.77}, "charges_of_unlike_sites_e": {"Ge1": -0.81, "Ge2": -0.73}, "mean_basin_volumes_Å3": {"Ba": 28.3, "Cu": 20.7, "Ge": 28.2}}, "ground_state": {"method": "r²SCAN", "program": "our DFT code", "energy_above_hull_meV_per_atom": 29, "magnetic_order": "none"}, "run_times": {"this_property": ["Our DFT code, r²SCAN single point with Bader charges (9 atoms, 384 k-points): 23 s on 16 vCPUs (AMD EPYC)."]}}